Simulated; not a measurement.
{"formula": "CsLiSO4", "space_group": "Pnma", "property": "the elastic constants, and the bulk, shear and Young's moduli", "method": {"name": "small strains, starting from the crystal as relaxed in optB86b-vdW", "program": "VASP 6.6.1", "run_in": "optB86b-vdW", "as_run": ["VASP strained the relaxed crystal, in optB86b-vdW."], "in_general": "The cell is strained slightly along each independent direction, its atoms are relaxed, and the elastic constants are read from the stresses, in the ground state's own method and magnetic order. The moduli are Hill's means for a dense polycrystal at 0 K. They say how a perfect crystal gives at first, and nothing of when it yields or breaks. Our DFT code, VASP or ABINIT gives the forces and stresses, and our own scripts fit the constants to them. Outside our DFT code they also relax the atoms, and they correct VASP's stress for its cutoff."}, "notes": ["VASP strained the relaxed crystal, in optB86b-vdW."], "caution": "Some of these results are doubtful; see the notes after them.", "structure": {"cell": {"a": 8.561, "b": 5.46, "c": 9.601}, "sites": [["Cs", "4c", 0.0021, 0.25, 0.2206], ["Li", "4c", 0.318, 0.25, 0.9188], ["S", "4c", 0.213, 0.25, 0.5791], ["O", "4c", 0.0398, 0.25, 0.5727], ["O", "4c", 0.2652, 0.25, 0.727], ["O", "8d", 0.2237, 0.5275, 0.0078]], "relaxed_in": "optB86b-vdW", "starting_structure": "a measured one from the Crystallography Open Database"}, "values": {"bulk_modulus_in_GPa": null, "shear_modulus_in_GPa": null, "Young's_modulus_in_GPa": null}, "notes_on_the_results": {"notes": ["Stiffness: a strain of about 1% moves atoms by up to 0.34 Å, too far for the stresses to be taken as linear in it, so there are no reliable elastic constants. The crystal is very soft along that motion, or unstable. Atoms of the site O2 move furthest, one of them roughly along b, under the strain ε₁ = +1%, ε₄ = +1.5% (x along a and y in the plane of a and b).", "A linear fit to the stresses all the same gives, in GPa, C₁₁ = 28.0, C₁₂ = 16.5, C₁₃ = 22.9, C₂₂ = 68.4, C₂₃ = 30.0, C₃₃ = 74.2, C₄₄ = 7.5, C₅₅ = 13.4, C₆₆ = 10.8 (atoms relaxed under strains of about 1%, x along a and y in the plane of a and b). Hill's mean of those gives a bulk modulus of 30.1 GPa and a shear modulus of 12.1 GPa. These numbers may be far off, and don't count as results."]}, "run_times": {"this_calculation": ["The learned potential PET-OMat, finite-difference Hessian to precondition DFT's relaxation, 6 runs (28 atoms): 13 to 14 s each on 4 vCPUs (AMD EPYC), summing to 80 s.", "VASP, optB86b-vdW relaxation in a fixed cell for the elastic constants, 6 runs (28 atoms, 54 k-points): from 8.2 min (3 steps) to 41 min (16 steps) on 32 vCPUs, summing to 2.0 h.", "Together these used 65 vCPU-hours."]}}